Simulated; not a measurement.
{"formula": "Bi3Se4", "space_group": "R-3m", "property": "vacancy", "of": {"defect": "Bi vacancy", "site": ["Bi", "3a", 0, 0, 0], "charge": 0}, "method": {"name": "r²SCAN+rVV10 supercell, relaxed in a fixed cell", "program": "dft", "known_error": "In 25 pure metals the vacancy's energy was 0.3 eV from the measured one on average and up to 1.1 eV off; no alloy or metallic compound was checked, and of magnetic compounds only two oxides, whose O vacancies were 0.3 and 0.9 eV too high."}, "notes": ["It is in a supercell of 49 atoms that repeats every 11.4 Å.", "Its cell was run without spin, so no moment was looked for.", "An element's sites are numbered in the order in which the structure lists them.", "The values leave out spin–orbit coupling."], "values": {"formation_energy_with_its_atom_put_in_its_element_eV": -1.04, "the_same_with_no_atom_moved_eV": -0.63, "element_as": "rhombohedral Bi (space group R-3m)", "change_of_net_moment_muB": null}, "structure": {"cell": {"a": 4.325, "c": 37.706}, "sites": [["Bi", "3a", 0, 0, 0], ["Bi", "6c", 0, 0, 0.4281], ["Se", "6c", 0, 0, 0.1313], ["Se", "6c", 0, 0, 0.2905]], "relaxed_in": "r²SCAN+rVV10", "starting_structure": "a calculated one from the Materials Project"}, "ground_state": {"method": "r²SCAN+rVV10", "program": "dft", "energy_above_hull_meV_per_atom": 76, "magnetic_order": "none"}, "notes_on_the_results": {"notes": ["Of the sites that DFT relaxed, the cheapest is Bi1. Since its energy is below zero, the perfect crystal would give up some Bi to the element.", "Relaxing moves the nearest atoms: 6 Se by 0.08 Å outwards on average.", "A learned potential (PET-OMat) gave DFT its first guesses, and found no other low minimum by pushing the atoms around this vacancy. Also relaxed: Bi2, 0.65 eV higher (its largest move is Bi's 0.17 Å). That comparison is only on the relaxation's coarser k-points."]}, "run_times": {"this_property": ["The learned potential PET-OMat, relaxations of a supercell with a vacancy (48 atoms, 2 defect positions): 31 s on 16 vCPUs (Intel Xeon).", "r²SCAN+rVV10 relaxation in a fixed cell, 3 runs (18 k-points): from 55 s (49 atoms, 5 steps) to 1.9 min (48 atoms, 6 steps) on 16 vCPUs (AMD EPYC), summing to 3.8 min.", "r²SCAN+rVV10 single point, 4 runs: from 36 s (48 atoms, 18 k-points) to 2.3 min (48 atoms, 120 k-points) on 16 vCPUs (AMD EPYC), summing to 4.8 min.", "r²SCAN+rVV10 single point (7 atoms, 126 k-points): 24 s on 4 vCPUs (AMD EPYC).", "Together these used 2.5 vCPU-hours.", "Its runs, timed or not, include those on the perfect crystal, but not any shared ones behind its element's energy."]}}